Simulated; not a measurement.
{"material": "NiAl(110) on NaF(001) (rock salt structure)", "family": "metal films on oxides and halides", "design": {"metal": "NiAl(110)", "substrate": "NaF(001)"}, "interface": "NiAl(110) on NaF(001) (rock salt structure)", "metal_structure": "caesium chloride", "model": "A clean film on a clean face, at 0 K. It is strained to a common cell with at least six of its atoms to a layer, and never to a smaller one or a multiple of that, even where the two lattices match, so it usually meets the face at many different sites. The work of adhesion is the work to part them, or twice the metal's surface energy if that is less. The contact angle follows from it by the Young–Dupré equation.", "method": "r²SCAN+rVV10 with PAW at 450 eV, in the DFT code. The learned potential PET-MAD searched for the face's reconstruction and the film's placing, and DFT relaxed the lowest that it found, with the ceramic's lower half held and the film's outer layers rigid. There is no dipole correction. Each material's crystal and surface energy, and an insulator's band edges, were calculated once beforehand, and aren't among this design's timed runs.", "check_against_measurements": {"summary": "The work of adhesion was compared with published wetting, mostly read at second hand (Harding 1970, Ogino 1973, Li 1992, Gladkikh 2015, and others). Nearly all is of liquid drops, whose works were divided by 0.78, the median ratio of the liquids' measured tensions to the calculated surface energies. On 46 pairs, changes were 0.73 J/m² off, against 0.84 for predicting none, but changes of substrate alone were no better than predicting none, and Fe, Co and Ni on silica came out about 1 J/m² too low. So the least change is supported only for a change of metal. A single contact angle, fitted to all pairs, does better, at 0.60. Pairs that reacted in the laboratory were left out, though some are allowed here, such as Ti on MgO. The angle was not scored, and the height and the barrier are unchecked. Three pairs that were found later, on Y₂O₃ and BaTiO₃, were missed by 0.4 to 0.6 J/m², and leave those figures nearly as they are. Only 16 of the listed crystals were compared, so the rest are unchecked, as are films of Sb, Bi and compounds.", "properties": {"work of adhesion": {"bar": "missed, with an error in a change of 0.73 J/m² where at most 0.45 was allowed, and 73% of signs right where 80% were needed", "least_change_taken_as_resolved": "0.8 J/m²"}}, "failed": {"a work of adhesion's change between two substrates": "an error in a change of 0.68 J/m², against a bar of 0.45 and 0.60 for predicting no change"}}, "warnings": ["The film is perfectly ordered, and none of its elements is let gather at a face. Its contact angle is only formal."], "work_of_adhesion_J_per_m2": 0.42, "work_to_part_J_per_m2": 0.42, "work_to_part_before_sides_relax_J_per_m2": 0.92, "work_to_part_by_PET_MAD_J_per_m2": 0.28, "given_back_as_sides_relax_J_per_m2": {"film": 0.11, "ceramic": 0.38}, "contact_angle_degrees": 142, "metal_surface_energy_J_per_m2": 2.0, "ceramic_surface_energy_mean_of_both_faces_J_per_m2": 0.44, "first_layer_above_highest_ceramic_atom_angstrom": 2.27, "first_layer_to_nearest_ceramic_atom": {"Al–F": {"least_angstrom": 1.91, "mean_angstrom": 2.95, "film_atoms": 8, "film_atoms_near_the_least": 3, "near_means_within_angstrom": 0.35}, "Al–Na": {"least_angstrom": 3.19, "mean_angstrom": 3.26, "film_atoms": 8, "film_atoms_near_the_least": 8, "near_means_within_angstrom": 0.35}, "Ni–F": {"least_angstrom": 3.37, "mean_angstrom": 3.41, "film_atoms": 8, "film_atoms_near_the_least": 8, "near_means_within_angstrom": 0.35}, "Ni–Na": {"least_angstrom": 2.93, "mean_angstrom": 3.28, "film_atoms": 8, "film_atoms_near_the_least": 4, "near_means_within_angstrom": 0.35}}, "in_the_top_angstrom_of_a_cell_of_the_bare_face": "1 F and 1 Na", "area_angstrom2": 94.0, "film_principal_strains": [0.039, -0.0204], "angle_as_laid_between_film_shortest_in_plane_bond_and_face_shortest_repeat_degrees": 24.4, "k_mesh": [4, 2, 1], "electron_barrier_with_HSE06_edges_eV": 3.1, "ceramic_HSE06_gap_on_its_mesh_eV": 8.73, "barrier_range_over_the_middle_atoms_eV": 1.04, "barrier_definition": "The bulk's HSE06 conduction edge, lined up on the electrostatic potential at the slab's middle atoms, less the slab's r²SCAN+rVV10 Fermi level. The range is the span of those atoms' line-ups. That span is between single sites of a thin, relaxed slab, and isn't the mean's error. In 173 test designs the innermost atoms alone moved the mean by at most about 0.25 eV.", "bulk_HSE06_and_r2SCAN_edges_seconds_on_16_CPUs": 4, "crystals": ["NiAl is indexed in Pm-3m, with a = 2.857 Å, as DFT relaxed it. It started from the Crystallography Open Database's entry 9008802, which PET-MAD relaxed first."], "structure_relaxed_by_PET_MAD": {"cell_angstrom": [[3.232, 6.464, 0.0], [-12.928, 3.232, 0.0], [0.0, 0.0, 27.058]], "elements": ["F", "F", "F", "F", "F", "F", "F", "F", "F", "Na", "Na", "Na", "Na", "Na", "Na", "Na", "Na", "Na", "F", "F", "F", "F", "F", "F", "F", "F", "F", "Na", "Na", "Na", "Na", "Na", "Na", "Na", "Na", "Na", "F", "F", "F", "F", "F", "F", "F", "F", "F", "Na", "Na", "Na", "Na", "Na", "Na", "Na", "Na", "Na", "F", "F", "F", "F", "F", "F", "F", "F", "F", "Na", "Na", "Na", "Na", "Na", "Na", "Na", "Na", "Na", "Al", "Al", "Al", "Al", "Al", "Al", "Al", "Al", "Ni", "Ni", "Ni", "Ni", "Ni", "Ni", "Ni", "Ni", "Al", "Al", "Al", "Al", "Al", "Al", "Al", "Al", "Ni", "Ni", "Ni", "Ni", "Ni", "Ni", "Ni", "Ni", "Al", "Al", "Al", "Al", "Al", "Al", "Al", "Al", "Ni", "Ni", "Ni", "Ni", "Ni", "Ni", "Ni", "Ni", "Al", "Al", "Al", "Al", "Al", "Al", "Al", "Al", "Ni", "Ni", "Ni", "Ni", "Ni", "Ni", "Ni", "Ni"], "positions_angstrom": [[-8.078, 4.845, 5.5], [-8.078, 8.077, 5.5], [-4.846, 4.845, 5.5], [-4.846, 8.077, 5.5], [-1.614, 4.845, 5.5], [-4.846, 1.613, 5.5], [-11.31, 4.845, 5.5], [1.618, 4.845, 5.5], [-1.614, 1.613, 5.5], [-9.695, 3.228, 5.533], [-9.695, 6.46, 5.533], [-6.463, 3.228, 5.533], [-6.463, 6.46, 5.533], [-3.231, 3.228, 5.533], [-3.231, 6.46, 5.533], [-9.695, 9.692, 5.533], [0.001, 3.228, 5.533], [0.001, 6.46, 5.533], [-9.696, 3.232, 7.819], [-9.696, 6.464, 7.819], [-6.464, 3.232, 7.819], [-6.464, 6.464, 7.819], [-3.232, 3.232, 7.819], [-3.232, 6.464, 7.819], [0.0, 0.0, 7.819], [0.0, 3.232, 7.819], [0.0, 6.464, 7.819], [-8.08, 4.848, 7.819], [-8.08, 8.08, 7.819], [-4.848, 4.848, 7.819], [-4.848, 8.08, 7.819], [-1.616, 4.848, 7.819], [-4.848, 1.616, 7.819], [-11.312, 4.848, 7.819], [1.616, 4.848, 7.819], [-1.616, 1.616, 7.819], [-8.025, 4.805, 10.264], [-8.052, 8.02, 10.151], [-4.886, 4.905, 10.386], [-4.813, 8.028, 10.382], [-1.646, 4.911, 10.152], [-4.904, 1.662, 10.265], [-11.298, 4.819, 10.077], [1.615, 4.85, 10.062], [-1.631, 1.649, 10.077], [-9.722, 3.21, 10.136], [-9.723, 6.45, 10.087], [-6.465, 3.233, 10.106], [-6.488, 6.461, 10.087], [-3.21, 3.257, 10.139], [-3.211, 6.47, 10.09], [-0.011, -0.002, 10.065], [0.006, 3.237, 10.065], [0.022, 6.482, 10.088], [-9.798, 3.124, 12.379], [-9.756, 6.441, 12.31], [-6.472, 3.244, 13.24], [-6.629, 6.267, 13.24], [-3.132, 3.348, 12.383], [-3.079, 6.682, 13.236], [-0.049, 0.009, 12.286], [0.05, 3.229, 12.285], [0.061, 6.493, 12.313], [-8.358, 4.807, 12.612], [-8.287, 8.101, 12.494], [-4.725, 4.813, 12.752], [-4.979, 8.122, 12.748], [-1.411, 4.831, 12.495], [-4.57, 1.662, 12.622], [-11.391, 4.819, 12.359], [1.616, 4.85, 12.326], [-1.537, 1.65, 12.358], [-2.062, 1.204, 15.514], [-2.481, 3.998, 15.49], [-6.476, 3.244, 15.136], [-2.909, 6.796, 15.123], [-6.811, 6.158, 15.124], [-10.89, 5.288, 15.513], [-7.239, 8.956, 15.488], [1.604, 4.862, 15.531], [0.197, 0.223, 15.555], [-0.221, 3.035, 15.557], [-4.29, 2.194, 15.632], [-0.652, 5.854, 15.597], [-4.679, 5.036, 15.682], [-8.661, 4.297, 15.631], [-5.038, 7.917, 15.681], [-9.067, 7.101, 15.596], [-0.013, 1.629, 17.505], [-0.428, 4.439, 17.516], [-4.463, 3.622, 17.552], [-0.83, 7.261, 17.534], [-4.86, 6.478, 17.548], [-8.89, 5.695, 17.534], [-8.489, 2.87, 17.551], [-9.292, 8.516, 17.516], [1.4, 6.269, 17.571], [-2.24, 2.63, 17.57], [-6.278, 1.832, 17.451], [-2.649, 5.486, 17.508], [-6.674, 4.66, 17.449], [-10.713, 3.861, 17.569], [-7.072, 7.468, 17.508], [1.807, 3.452, 17.57], [-2.031, 1.225, 19.538], [-2.435, 4.053, 19.538], [-6.475, 3.245, 19.538], [-2.839, 6.881, 19.538], [-6.879, 6.073, 19.538], [-10.919, 5.265, 19.538], [-7.283, 8.901, 19.538], [1.605, 4.861, 19.538], [0.191, 0.215, 19.538], [-0.213, 3.043, 19.538], [-4.253, 2.235, 19.538], [-0.617, 5.871, 19.538], [-4.657, 5.063, 19.538], [-8.697, 4.255, 19.538], [-5.061, 7.891, 19.538], [-9.101, 7.083, 19.538], [-0.011, 1.629, 21.558], [-0.415, 4.457, 21.558], [-4.455, 3.649, 21.558], [-0.819, 7.285, 21.558], [-4.859, 6.477, 21.558], [-8.899, 5.669, 21.558], [-8.495, 2.841, 21.558], [-9.303, 8.497, 21.558], [1.403, 6.275, 21.558], [-2.233, 2.639, 21.558], [-6.273, 1.831, 21.558], [-2.637, 5.467, 21.558], [-6.677, 4.659, 21.558], [-10.717, 3.851, 21.558], [-7.081, 7.487, 21.558], [1.807, 3.447, 21.558]]}, "structure_relaxed_by_DFT": {"cell_angstrom": [[3.232, 6.464, 0.0], [-12.928, 3.232, 0.0], [0.0, 0.0, 27.058]], "elements": ["F", "F", "F", "F", "F", "F", "F", "F", "F", "Na", "Na", "Na", "Na", "Na", "Na", "Na", "Na", "Na", "F", "F", "F", "F", "F", "F", "F", "F", "F", "Na", "Na", "Na", "Na", "Na", "Na", "Na", "Na", "Na", "F", "F", "F", "F", "F", "F", "F", "F", "F", "Na", "Na", "Na", "Na", "Na", "Na", "Na", "Na", "Na", "F", "F", "F", "F", "F", "F", "F", "F", "F", "Na", "Na", "Na", "Na", "Na", "Na", "Na", "Na", "Na", "Al", "Al", "Al", "Al", "Al", "Al", "Al", "Al", "Ni", "Ni", "Ni", "Ni", "Ni", "Ni", "Ni", "Ni", "Al", "Al", "Al", "Al", "Al", "Al", "Al", "Al", "Ni", "Ni", "Ni", "Ni", "Ni", "Ni", "Ni", "Ni", "Al", "Al", "Al", "Al", "Al", "Al", "Al", "Al", "Ni", "Ni", "Ni", "Ni", "Ni", "Ni", "Ni", "Ni", "Al", "Al", "Al", "Al", "Al", "Al", "Al", "Al", "Ni", "Ni", "Ni", "Ni", "Ni", "Ni", "Ni", "Ni"], "positions_angstrom": [[-8.078, 4.845, 5.5], [-8.078, 8.077, 5.5], [-4.846, 4.845, 5.5], [-4.846, 8.077, 5.5], [-1.614, 4.845, 5.5], [-4.846, 1.613, 5.5], [-11.31, 4.845, 5.5], [1.618, 4.845, 5.5], [-1.614, 1.613, 5.5], [-9.695, 3.228, 5.533], [-9.695, 6.46, 5.533], [-6.463, 3.228, 5.533], [-6.463, 6.46, 5.533], [-3.231, 3.228, 5.533], [-3.231, 6.46, 5.533], [-9.695, 9.692, 5.533], [0.001, 3.228, 5.533], [0.001, 6.46, 5.533], [-9.696, 3.232, 7.819], [-9.696, 6.464, 7.819], [-6.464, 3.232, 7.819], [-6.464, 6.464, 7.819], [-3.232, 3.232, 7.819], [-3.232, 6.464, 7.819], [0.0, 0.0, 7.819], [0.0, 3.232, 7.819], [0.0, 6.464, 7.819], [-8.08, 4.848, 7.819], [-8.08, 8.08, 7.819], [-4.848, 4.848, 7.819], [-4.848, 8.08, 7.819], [-1.616, 4.848, 7.819], [-4.848, 1.616, 7.819], [-11.312, 4.848, 7.819], [1.616, 4.848, 7.819], [-1.616, 1.616, 7.819], [-8.025, 4.806, 10.216], [-8.052, 8.02, 10.114], [-4.888, 4.904, 10.33], [-4.811, 8.027, 10.33], [-1.647, 4.91, 10.114], [-4.905, 1.661, 10.216], [-11.301, 4.821, 10.05], [1.615, 4.849, 10.036], [-1.63, 1.646, 10.05], [-9.723, 3.214, 10.118], [-9.721, 6.45, 10.073], [-6.465, 3.234, 10.121], [-6.491, 6.462, 10.103], [-3.208, 3.253, 10.119], [-3.207, 6.469, 10.103], [-0.008, -0.004, 10.053], [0.005, 3.239, 10.053], [0.023, 6.48, 10.074], [-9.792, 3.119, 12.311], [-9.754, 6.44, 12.251], [-6.471, 3.242, 13.228], [-6.654, 6.272, 13.23], [-3.142, 3.352, 12.313], [-3.056, 6.675, 13.227], [-0.046, 0.007, 12.23], [0.042, 3.23, 12.231], [0.054, 6.493, 12.252], [-8.368, 4.803, 12.626], [-8.283, 8.102, 12.502], [-4.724, 4.814, 12.753], [-4.979, 8.122, 12.752], [-1.417, 4.83, 12.504], [-4.566, 1.667, 12.627], [-11.393, 4.824, 12.356], [1.614, 4.85, 12.324], [-1.539, 1.645, 12.358], [-2.059, 1.205, 15.506], [-2.478, 4.0, 15.494], [-6.473, 3.242, 15.139], [-2.908, 6.792, 15.13], [-6.806, 6.158, 15.131], [-10.888, 5.282, 15.506], [-7.237, 8.95, 15.494], [1.606, 4.86, 15.516], [0.197, 0.216, 15.58], [-0.216, 3.04, 15.58], [-4.29, 2.196, 15.64], [-0.651, 5.861, 15.612], [-4.68, 5.026, 15.674], [-8.658, 4.29, 15.639], [-5.034, 7.924, 15.674], [-9.064, 7.09, 15.611], [-0.01, 1.628, 17.501], [-0.43, 4.443, 17.512], [-4.466, 3.626, 17.544], [-0.834, 7.263, 17.528], [-4.858, 6.475, 17.528], [-8.882, 5.687, 17.528], [-8.483, 2.861, 17.544], [-9.286, 8.508, 17.512], [1.402, 6.265, 17.553], [-2.243, 2.624, 17.56], [-6.277, 1.832, 17.453], [-2.649, 5.49, 17.512], [-6.671, 4.656, 17.452], [-10.706, 3.863, 17.559], [-7.067, 7.461, 17.512], [1.81, 3.454, 17.553], [-2.031, 1.224, 19.525], [-2.435, 4.052, 19.525], [-6.474, 3.244, 19.525], [-2.839, 6.88, 19.525], [-6.878, 6.072, 19.525], [-10.918, 5.264, 19.525], [-7.282, 8.899, 19.525], [1.605, 4.86, 19.525], [0.191, 0.214, 19.525], [-0.213, 3.042, 19.525], [-4.252, 2.234, 19.525], [-0.617, 5.87, 19.525], [-4.656, 5.062, 19.525], [-8.696, 4.254, 19.525], [-5.06, 7.89, 19.525], [-9.1, 7.082, 19.525], [-0.011, 1.628, 21.546], [-0.415, 4.456, 21.546], [-4.454, 3.648, 21.546], [-0.819, 7.284, 21.546], [-4.858, 6.476, 21.546], [-8.898, 5.668, 21.546], [-8.494, 2.84, 21.546], [-9.302, 8.496, 21.546], [1.403, 6.274, 21.546], [-2.233, 2.638, 21.546], [-6.273, 1.83, 21.546], [-2.637, 5.466, 21.546], [-6.676, 4.658, 21.546], [-10.716, 3.85, 21.546], [-7.08, 7.486, 21.546], [1.807, 3.446, 21.546]]}, "notes_on_the_results": {"warnings": ["The ceramic's top, from which the height is taken, is at its highest F, and 0.83 Å above the bare face's. Of the atoms in its outer 1 Å, 3 of 9 F have risen by 0.83 to 0.84 Å, 6 of 9 Na have risen by 0.12 to 0.38 Å and 4 of 9 F have sunk by 0.15 to 0.17 Å. The rest have kept their heights within 0.1 Å."]}, "run_times": ["search of a film's placings with PET-MAD (136 atoms): 178 s on 16 vCPUs (AMD EPYC).", "r²SCAN+rVV10 relaxation of a slab, 5 runs (64 to 136 atoms): 34 to 395 s each on 16 vCPUs (AMD EPYC).", "r²SCAN+rVV10 levels of a slab (136 atoms): 89 s on 16 vCPUs (AMD EPYC)."]}